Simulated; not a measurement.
{"material": "amorphous Ti₀.₉Zr₀.₁O₁.₇₁N₀.₁₉ on SiGe", "family": "amorphous insulators on silicon, germanium and other cubic channels", "design": {"channel": "SiGe", "host": "Ti", "guest": "Zr", "share": 0.1, "nitrogen": 0.1}, "what": "one cell of amorphous Ti₀.₉Zr₀.₁O₁.₇₁N₀.₁₉", "formula": "Ti32Zr4N6O63", "method": "Quenched from the melt with the learned potential PET-MAD, which also gave the vibrations, and relaxed with its cell in r²SCAN (our DFT code). The gap with vibrations is from one snapshot, so its difference from the gap at rest is noisy. A gap is at Γ. It passes over one filled level for every 20 anions, and up to as many empty ones that are spread over fewer than ten atoms. The number of empty levels that are passed over is 1 in r²SCAN, 1 in HSE06, and in dielectric-dependent PBE0 1 at rest and 2 in the snapshot. So those four gaps may not all end on the same level. With 1 empty level passed over in each, and the same filled ones, the gaps would be 2.91, 3.94, 4.32 and 4.33 eV. Our DFT code is version 0.2.0, and VASP is version 6.6.1, in our patched build r10. PET-MAD gives forces in two ways, as the gradient of its energy and by a quicker direct prediction, which needn't agree with it. This cell was quenched with the gradient, and the glasses in the method's own check against measurements with the direct forces. The optical permittivity is from r²SCAN in VASP.", "check_against_measurements": {"summary": "This method failed its check, against internal photoemission from one group on 12 channels and photoemission from seven groups on silicon. Between channels, a change in the insulator's conduction edge over the channel's valence edge was 0.68 eV off (root mean square), where 0.5 was allowed and predicting no change gives 0.70. A change of insulator was 0.69 eV off for electrons, against 0.64, and 0.87 for holes, against 0.92. Without silica, both were about twice as far off as predicting no change. Against internal photoemission, the conduction edges of insulators other than silica lay 0.5 eV too low on silicon, on average, and 0.5 eV too high on germanium. Barriers for holes were 0.7 eV too high on average, and Al₂O₃'s and HfO₂'s on silicon 0.9 to 2.3 eV too high. Nine of the alloy channels weren't compared, SiGe among them. The channel's gap, which the barrier for electrons subtracts, is unchecked, as are the density, the permittivity and the bonds.", "properties": {}}, "caveats": ["By our own rule, a cell is partly crystallised if its cations' strongest Bragg peak is over half a perfect crystal's. Glassy ones have 0.15 to 0.4 of it, and some lie between.", "The hybrid's gaps of these glasses can miss those of real films by about 2 eV either way. Silica's is 9.9 eV against a measured 8.9 (Afanas'ev and Stesmans, 2000)."], "quench_ps": 15.0, "partly_crystallised": false, "density_g_cm3": 3.441, "optical_permittivity_zz": 4.861, "gap_ev": {"r2scan": 2.908, "hse06": 3.936, "dielectric_dependent_pbe0": 4.321, "dielectric_dependent_pbe0_with_vibrations": 4.392}, "cations": {"Ti": {"anions_around": 5.094, "median_bond_angstrom": 1.897}, "Zr": {"anions_around": 6.25, "median_bond_angstrom": 2.141}}, "largest_force_left_ev_angstrom": 0.038, "structure_from_learned_potential": {"lattice_angstrom": [[11.358, 0.0, 0.0], [0.0, 11.358, 0.0], [0.0, 0.0, 11.358]], "sites_fractional": [["O", 0.3629, 0.7195, 0.8467], ["O", 0.138, 0.227, 0.0116], ["O", 0.1768, 0.3841, 0.8134], ["O", 0.1028, 0.6441, 0.8109], ["O", 0.1037, 0.1073, 0.5505], ["O", 0.6203, 0.3004, 0.5242], ["Zr", 0.6329, 0.0784, 0.799], ["Zr", 0.8513, 0.762, 0.0932], ["Ti", 0.7431, 0.5866, 0.2972], ["O", 0.5093, 0.8509, 0.3746], ["Ti", 0.4665, 0.1691, 0.0082], ["O", 0.7404, 0.1771, 0.2225], ["N", 0.497, 0.2579, 0.152], ["Ti", 0.6848, 0.0665, 0.3307], ["Ti", 0.5476, 0.7467, 0.4814], ["O", 0.2745, 0.113, 0.3194], ["Ti", 0.6008, 0.3659, 0.6899], ["O", 0.5387, 0.1176, 0.3842], ["O", 0.3696, 0.0584, 0.0619], ["O", 0.4736, 0.4899, 0.5381], ["Ti", 0.755, 0.4043, 0.4727], ["Ti", 0.86, 0.3304, 0.9727], ["Ti", 0.3718, 0.0926, 0.7049], ["O", 0.8817, 0.6139, 0.2079], ["N", 0.9405, 0.9131, 0.6154], ["O", 0.3573, 0.8312, 0.205], ["Ti", 0.7378, 0.5858, 0.832], ["O", 0.4226, 0.3163, 0.3955], ["O", 0.5524, 0.9129, 0.8345], ["N", 0.018, 0.712, 0.0507], ["Ti", 0.2803, 0.9228, 0.0899], ["O", 0.3802, 0.3235, 0.9545], ["O", 0.971, 0.3894, 0.0625], ["O", 0.0141, 0.1859, 0.2208], ["Zr", 0.0687, 0.5884, 0.184], ["O", 0.3603, 0.5069, 0.7545], ["Ti", 0.2094, 0.0449, 0.4516], ["N", 0.6611, 0.4271, 0.307], ["O", 0.8237, 0.4457, 0.8527], ["Ti", 0.0176, 0.0269, 0.2263], ["O", 0.8685, 0.3088, 0.5026], ["O", 0.265, 0.3138, 0.1865], ["O", 0.739, 0.4478, 0.6318], ["Ti", 0.3463, 0.445, 0.0973], ["Ti", 0.4944, 0.1961, 0.5132], ["Ti", 0.6522, 0.31, 0.1813], ["Ti", 0.7604, 0.0471, 0.0807], ["O", 0.6211, 0.1077, 0.9869], ["O", 0.3666, 0.6589, 0.4294], ["O", 0.4484, 0.7321, 0.6207], ["Ti", 0.6356, 0.8001, 0.9407], ["O", 0.8999, 0.1359, 0.6617], ["Ti", 0.7987, 0.8286, 0.6542], ["Ti", 0.0878, 0.3104, 0.1572], ["O", 0.4453, 0.5416, 0.0074], ["O", 0.1464, 0.9685, 0.1565], ["O", 0.5319, 0.7983, 0.056], ["O", 0.2114, 0.5174, 0.0843], ["N", 0.7497, 0.6724, 0.9694], ["O", 0.5826, 0.694, 0.8157], ["O", 0.8428, 0.1588, 0.0042], ["O", 0.5405, 0.0866, 0.6403], ["Ti", 0.3594, 0.5884, 0.5816], ["Ti", 0.4378, 0.8213, 0.7604], ["O", 0.8169, 0.5529, 0.428], ["O", 0.9689, 0.863, 0.8592], ["O", 0.0739, 0.0651, 0.8245], ["O", 0.96, 0.2733, 0.8427], ["O", 0.7006, 0.7404, 0.2237], ["O", 0.5885, 0.4769, 0.8082], ["Ti", 0.2849, 0.7719, 0.3427], ["Zr", 0.8745, 0.3227, 0.6913], ["O", 0.1559, 0.6978, 0.2893], ["O", 0.7177, 0.3664, 0.0533], ["O", 0.8073, 0.0433, 0.4293], ["O", 0.8875, 0.9513, 0.1623], ["O", 0.7517, 0.9045, 0.9954], ["O", 0.4481, 0.299, 0.6795], ["Ti", 0.5654, 0.835, 0.2142], ["O", 0.8106, 0.6884, 0.7273], ["O", 0.0444, 0.9977, 0.3787], ["Ti", 0.336, 0.3413, 0.801], ["O", 0.4633, 0.1346, 0.8419], ["Ti", 0.4606, 0.5844, 0.8605], ["O", 0.7663, 0.9566, 0.7584], ["O", 0.6941, 0.2512, 0.758], ["O", 0.0697, 0.4298, 0.2603], ["O", 0.5935, 0.6226, 0.3883], ["O", 0.3415, 0.1219, 0.5439], ["Ti", 0.1238, 0.5146, 0.7233], ["Ti", 0.1129, 0.2158, 0.8623], ["Ti", 0.0851, 0.7677, 0.9152], ["Ti", 0.3721, 0.2284, 0.268], ["O", 0.2201, 0.8492, 0.9663], ["Ti", 0.9448, 0.995, 0.7652], ["O", 0.9948, 0.4481, 0.6686], ["O", 0.2482, 0.8874, 0.445], ["O", 0.3359, 0.9415, 0.7231], ["O", 0.6794, 0.8089, 0.5482], ["O", 0.2598, 0.1936, 0.7696], ["Ti", 0.9469, 0.0502, 0.5223], ["O", 0.207, 0.5496, 0.5872], ["Ti", 0.5008, 0.4745, 0.3678], ["N", 0.6442, 0.972, 0.2049], ["O", 0.4165, 0.4995, 0.2394]]}, "structure_after_r2scan": {"lattice_angstrom": [[11.245, -0.019, -0.059], [-0.019, 11.086, 0.032], [-0.059, 0.032, 11.57]], "sites_fractional": [["O", 0.3578, 0.7141, 0.8453], ["O", 0.139, 0.2193, 0.0124], ["O", 0.181, 0.3808, 0.819], ["O", 0.1025, 0.6418, 0.8135], ["O", 0.1012, 0.1068, 0.5456], ["O", 0.623, 0.2945, 0.5206], ["Zr", 0.6291, 0.088, 0.7984], ["Zr", 0.8518, 0.7646, 0.0906], ["Ti", 0.7487, 0.587, 0.2971], ["O", 0.498, 0.8399, 0.3673], ["Ti", 0.4651, 0.1724, 0.0086], ["O", 0.7393, 0.1832, 0.2247], ["N", 0.498, 0.2612, 0.1519], ["Ti", 0.6787, 0.0729, 0.331], ["Ti", 0.5447, 0.7457, 0.4819], ["O", 0.2717, 0.1128, 0.3213], ["Ti", 0.592, 0.3819, 0.6741], ["O", 0.528, 0.1213, 0.3797], ["O", 0.3714, 0.0557, 0.0627], ["O", 0.4962, 0.4903, 0.5558], ["Ti", 0.7595, 0.4047, 0.4727], ["Ti", 0.865, 0.3397, 0.978], ["Ti", 0.3656, 0.089, 0.6996], ["O", 0.886, 0.6166, 0.2065], ["N", 0.9379, 0.9115, 0.6176], ["O", 0.3601, 0.8231, 0.199], ["Ti", 0.7363, 0.5887, 0.8315], ["O", 0.4188, 0.325, 0.3987], ["O", 0.5431, 0.9199, 0.836], ["N", 0.0204, 0.7128, 0.051], ["Ti", 0.2794, 0.9191, 0.089], ["O", 0.3783, 0.3235, 0.9584], ["O", 0.9825, 0.4013, 0.062], ["O", 0.0167, 0.1842, 0.2207], ["Zr", 0.0709, 0.5836, 0.1808], ["O", 0.364, 0.4988, 0.7551], ["Ti", 0.2055, 0.0384, 0.4467], ["N", 0.6613, 0.4296, 0.311], ["O", 0.8237, 0.4468, 0.8522], ["Ti", 0.0182, 0.0222, 0.2294], ["O", 0.8704, 0.3044, 0.5085], ["O", 0.2711, 0.3104, 0.1872], ["O", 0.7394, 0.4535, 0.6268], ["Ti", 0.3539, 0.4431, 0.098], ["Ti", 0.4929, 0.1942, 0.5171], ["Ti", 0.6535, 0.3207, 0.1817], ["Ti", 0.7569, 0.0539, 0.085], ["O", 0.6206, 0.1156, 0.983], ["O", 0.3801, 0.6344, 0.4285], ["O", 0.4409, 0.7341, 0.618], ["Ti", 0.6328, 0.808, 0.9388], ["O", 0.8994, 0.1359, 0.6645], ["Ti", 0.7916, 0.8322, 0.6537], ["Ti", 0.0967, 0.3075, 0.1564], ["O", 0.4558, 0.5413, 0.0099], ["O", 0.147, 0.961, 0.1614], ["O", 0.5295, 0.8007, 0.0519], ["O", 0.2165, 0.5146, 0.0837], ["N", 0.7477, 0.6767, 0.9654], ["O", 0.5783, 0.6983, 0.814], ["O", 0.8438, 0.1685, 0.0153], ["O", 0.5354, 0.0814, 0.6403], ["Ti", 0.3649, 0.5819, 0.5885], ["Ti", 0.4339, 0.819, 0.7609], ["O", 0.83, 0.5499, 0.4228], ["O", 0.9599, 0.8596, 0.8645], ["O", 0.0758, 0.0603, 0.8223], ["O", 0.9556, 0.2701, 0.8475], ["O", 0.6969, 0.7366, 0.2169], ["O", 0.5903, 0.4771, 0.8055], ["Ti", 0.2984, 0.762, 0.3394], ["Zr", 0.8689, 0.3225, 0.6954], ["O", 0.1679, 0.6893, 0.2858], ["O", 0.7261, 0.3821, 0.0605], ["O", 0.801, 0.0452, 0.4302], ["O", 0.8846, 0.9518, 0.1629], ["O", 0.7492, 0.9127, 0.9959], ["O", 0.4429, 0.2948, 0.6683], ["Ti", 0.5601, 0.8325, 0.2086], ["O", 0.8064, 0.6885, 0.7237], ["O", 0.0407, 0.9907, 0.38], ["Ti", 0.3419, 0.3286, 0.8021], ["O", 0.4568, 0.1497, 0.8384], ["Ti", 0.4613, 0.5811, 0.8635], ["O", 0.761, 0.9587, 0.7589], ["O", 0.6877, 0.2557, 0.7475], ["O", 0.077, 0.4243, 0.2614], ["O", 0.607, 0.6243, 0.3967], ["O", 0.3365, 0.1152, 0.542], ["Ti", 0.1276, 0.5116, 0.7266], ["Ti", 0.1106, 0.2156, 0.8652], ["Ti", 0.0831, 0.7675, 0.9152], ["Ti", 0.38, 0.2271, 0.2746], ["O", 0.2193, 0.854, 0.9626], ["Ti", 0.9439, 0.9924, 0.7662], ["O", 0.996, 0.4465, 0.6736], ["O", 0.2532, 0.8773, 0.4371], ["O", 0.3256, 0.9363, 0.7215], ["O", 0.6713, 0.8207, 0.547], ["O", 0.252, 0.1899, 0.7632], ["Ti", 0.9435, 0.0537, 0.5249], ["O", 0.2105, 0.5503, 0.5924], ["Ti", 0.4968, 0.4847, 0.3719], ["N", 0.6392, 0.975, 0.2069], ["O", 0.4238, 0.5043, 0.2377]]}, "run_times": ["r²SCAN and HSE06 on the channel's crystal in our DFT code (8 atoms): 40 s on 16 vCPUs (AMD EPYC).", "melt and quench of the insulator on the channel with PET-MAD, 10 runs (225 atoms): 914 to 1,251 s each on 16 vCPUs (AMD EPYC, Intel Xeon).", "r²SCAN relaxation of the stack in our DFT code, 10 runs (225 atoms): 225 to 494 s each on 16 vCPUs (AMD EPYC, Intel Xeon).", "melt, quench and vibrations of the glass with PET-MAD, on its energy's gradient, 6 runs (105 atoms): 3,955 to 4,458 s each on 4 vCPUs (AMD EPYC).", "r²SCAN relaxation of the glass in our DFT code, 6 runs (105 atoms): 300 to 602 s each on 16 vCPUs (AMD EPYC).", "levels of the glass in our DFT code, once with HSE06 and twice with dielectric-dependent PBE0, 6 runs (105 atoms): 287 to 368 s each on 16 vCPUs (AMD EPYC)."]}